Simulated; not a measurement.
{"formula": "Sr3Ga3Ge2SbO14", "space_group": "P321", "property": "lattice thermal conductivity", "of": {"temperature_K": 600}, "method": {"name": "the phonons' Boltzmann equation with three-phonon, four-phonon and isotope scattering, and wave-like tunnelling between branches, on forces from r²SCAN", "program": "The DFT code, phono3py 4.13 and FourPhonon 1.3, with our own scripts for the force constants", "known_error": "In our test of r²SCAN near 300 K on 7 crystals with such strongly damped phonons, it was typically a factor of 1.4 from the measured value, and mostly too low."}, "notes": ["The crystal is taken as perfectly ordered, and any mixing of its elements on one kind of site, as in a solid solution, would usually lower the conductivity, and greatly if their masses differ widely.", "The conductivity is a mean over directions, for the perfect lattice as it is at 0 K, whether or not that survives to this temperature.", "The force constants were fitted to the forces in 62 randomly displaced supercells, with Born charges found by perturbation theory with r²SCAN.", "The strongest bonds set the cubic forces' share, which says little of a loosely held atom.", "The carriers' medians are weighted by the heat that each mode carries, and that of the free path needn't be the product of the other two. These medians follow whichever modes still carry the heat, so more scattering can raise them.", "Branches are counted from the lowest at each wavevector.", "The phonons' mesh has 225 wavevectors, and a listed mode's share of the heat is that of all its equivalent wavevectors together. The modes nearest Γ also stand for the longer waves that the mesh misses, so their shares, and those of the lowest frequencies, depend on the mesh. The four-phonon rates are sampled at random, so the lifetime and share of a mode that is scattered mostly that way can be far off.", "Tunnelling between branches is in the conductivity, and is left out of the shares of the heat and of the medians.", "The grains' walls are taken to scatter every phonon. The values by axis within one grain have the bulk crystal's tunnelling.", "An element's sites are numbered in the order in which the structure lists them.", "Wavevectors q are in the reciprocal axes of the conventional cell.", "The values leave out spin–orbit coupling.", "The remaining notes are on the crystal's structure and ground state.", "The gap in r²SCAN is typically 20 to 30% too narrow, by our tests."], "caution": "Some of these results are doubtful; see the notes after them.", "values": {"conductivity_W_per_m_K": 1.2, "conductivity_by_axis_W_per_m_K": {"a": 1.1, "b": 1.1, "c": 1.4}, "isotopically_pure_conductivity_W_per_m_K": 1.2, "conductivity_in_100_nm_grains_W_per_m_K": 1.2, "conductivity_by_axis_within_one_100_nm_grain_W_per_m_K": {"a": 1.1, "b": 1.1, "c": 1.3}, "frequency_below_which_heat_is_carried_in_100_nm_grains_cm-1": {"50%": 67, "90%": 328}, "percent_of_heat_by_the_lowest_three_branches_in_100_nm_grains": 52, "lattice_thermal_diffusivity_mm2_per_s": 0.43, "isochoric_heat_capacity_MJ_per_m3_K": 2.8, "heat_carriers": {"median_free_path_nm": 3.1, "median_speed_km_per_s": 2.5, "median_lifetime_ps": 1.3, "percent_of_heat_capacity_that_carries_half_the_heat": 0.74}, "frequency_below_which_heat_is_carried_cm-1": {"50%": 60, "90%": 319}, "percent_of_heat_by_frequency_cm-1": {"0 to 100": 70, "100 to 200": 12, "200 to 300": 7, "300 to 400": 4, "400 to 500": 0, "500 to 600": 2, "600 to 700": 2, "over 700": 3}, "percent_of_heat_by_branch": {"1": 26, "2": 28, "3": 3, "4": 7, "5": 5, "6": 1, "7 to 69": 32}, "modes_that_carry_the_most_heat": [{"branch": 1, "at": "q = (1/5, 0, 0)", "equivalent_wavevectors": 6, "frequency_cm-1": 26, "speed_km_per_s": 2.7, "lifetime_ps": 8.6, "percent_of_heat": 7.7}, {"branch": 2, "at": "q = (1/5, 0, 0)", "equivalent_wavevectors": 6, "frequency_cm-1": 28, "speed_km_per_s": 3.0, "lifetime_ps": 5.3, "percent_of_heat": 5.7}, {"branch": 2, "at": "q = (1/5, 0, 1/9)", "equivalent_wavevectors": 6, "frequency_cm-1": 36, "speed_km_per_s": 3.0, "lifetime_ps": 4.9, "percent_of_heat": 4.4}, {"branch": 2, "at": "q = (0, 0, 1/9)", "equivalent_wavevectors": 2, "frequency_cm-1": 24, "speed_km_per_s": 3.1, "lifetime_ps": 14, "percent_of_heat": 4.4}, {"branch": 2, "at": "q = (1/5, 1/5, 1/9)", "equivalent_wavevectors": 12, "frequency_cm-1": 53, "speed_km_per_s": 2.7, "lifetime_ps": 3.4, "percent_of_heat": 4.0}, {"branch": 1, "at": "q = (0, 0, 1/9)", "equivalent_wavevectors": 2, "frequency_cm-1": 22, "speed_km_per_s": 3.1, "lifetime_ps": 11, "percent_of_heat": 3.4}, {"branch": 4, "at": "q = (0, 1/5, 1/9)", "equivalent_wavevectors": 6, "frequency_cm-1": 67, "speed_km_per_s": 5.0, "lifetime_ps": 1.3, "percent_of_heat": 3.1}, {"branch": 2, "at": "q = (0, 1/5, 1/9)", "equivalent_wavevectors": 6, "frequency_cm-1": 34, "speed_km_per_s": 2.6, "lifetime_ps": 4.2, "percent_of_heat": 2.8}], "heat_capacity_weighted_anharmonic_linewidth_percent_of_frequency": 6.6, "cubic_forces_at_classical_thermal_displacements_percent_of_harmonic": 22, "four_phonon_percent_of_heat_carrying_phonons_scattering": 28, "tunnelling_percent_of_conductivity": 53}, "structure": {"cell": {"a": 8.38, "c": 5.13}, "sites": [["Sr", "3e", 0.4284, 0, 0], ["Ga", "3f", 0.7548, 0, 0.5], ["Ge", "2d", "1/3", "2/3", 0.4715], ["Sb", "1a", 0, 0, 0], ["O", "2d", "1/3", "2/3", 0.8059], ["O", "6g", 0.0897, 0.2187, 0.769], ["O", "6g", 0.16, 0.6974, 0.3239]], "relaxed_in": "r²SCAN", "starting_structure": "a calculated one from the Materials Cloud three-dimensional crystals database, as copied in the data set Massive Atomic Diversity"}, "ground_state": {"method": "r²SCAN", "program": "dft", "energy_above_hull_meV_per_atom": 0, "magnetic_order": "none"}, "notes_on_the_results": {"notes": ["The conductivity would be 28% higher without four-phonon scattering, and unchanged in the relaxation-time approximation.", "Our own correction for the longest sound waves, which phono3py's mesh samples poorly, gives 7% of the conductivity.", "Tunnelling isn't calculated again for the mean values without four-phonon scattering, with one isotope of each element and in grains, but is held at 0.64 W/(m K).", "By the fitted force constants, the lowest optical mode at Γ is 51 cm⁻¹, with 67% of its kinetic energy on O (63% on O3) and 24% on Sr; and the lowest mode of the waves that double the cell, at M, is 55 cm⁻¹, moving the atoms mostly perpendicular to c, with 27% of its kinetic energy on Sr, 23% on O (13% on O2), 20% on Sb and 20% on Ga.", "At 600 K its phonons are strongly damped. Heat then also shifts their frequencies, which is left out, and can change the value by a third or more.", "A separate calculation of its harmonic spectrum, by frozen waves, found no imaginary mode at its own wavevectors."]}, "run_times": {"this_property": ["Drawing of randomly displaced supercells: 2 s on 4 vCPUs (AMD EPYC).", "r²SCAN single point, 64 runs: from 9 s (69 atoms, 4 k-points) to 36 s (115 atoms, 2×2×2 k-mesh) on 16 vCPUs (AMD EPYC), summing to 17 min.", "r²SCAN single point, 2 runs (92 atoms, 2 k-points): 20 s each on 4 vCPUs (AMD EPYC).", "r²SCAN DFPT permittivity and Born charges with their ground state (23 atoms, 36 k-points, further k-points of its own for the field's response): 19 s on 16 vCPUs (AMD EPYC).", "phono3py and FourPhonon, phonon Boltzmann transport with three-phonon scattering and randomly sampled four-phonon processes, after a fit of force constants to given forces (23 atoms, 225 three-phonon q-points): 3.2 min on 16 vCPUs (AMD EPYC).", "Together these used 5.6 vCPU-hours."]}}